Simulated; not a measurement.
{"material": "amorphous SiO₂/largely crystalline HfO₂ with an oxide layer of 50% Gd and 50% Nb", "family": "dipole layers between amorphous silica and largely crystalline hafnia", "design": {"dopant": "Nb", "codopant": "Gd", "share": 50}, "added_cations_1e14_per_cm2": {"Gd": 3.63, "Nb": 3.63}, "method": "Learned potentials made this structure. NEP89 quenched the two films, and PET-MAD relaxed them, and then, with every mass set to 25 u, melted the middle of the stack at 5000 K, held it at 3200 K for 4.5 ps, cooled it to 1400 K in 9 ps and then to 100 K, and relaxed it. r²SCAN in VASP at 420 eV (PAW, Γ point, dipole correction) then relaxed it for up to 12 steps, towards 0.12 eV/Å. Atoms tagged 0 stayed where the potentials put them, and those tagged 2 moved as one body. A threshold shift is the vacuum step of a blank, which is the same stack with a layer of HfO₂, less this stack's. The learned potential is poor for open 4f shells, so it melted Y in place of Gd, and only the DFT relaxation tells the two apart. There Gd is trivalent, with its 4f electrons held in the core, so their levels are left out of the gap. Our DFT code has no PAW file of Eu, Gd or Yb with 4f in the core, so VASP calculated these cells. The undoped ones are our DFT code's.", "check_against_measurements": "This method missed its check: for six elements, differences between mean shifts were 0.32 V off, where 0.25 was allowed and predicting no change gives 0.44. That supports a large change's direction, and not its size. The other quantities are unchecked. Measured with Gd alone, in other stacks: about −0.35 V from a cap of unknown dose, though +0.11 V without the gate's silicon overlayer (Caraveo-Frescas et al., Applied Physics Letters, 2012). No measured shift was compared for Nb.", "limits": "There is no silicon channel, gate metal or fixed charge, and the layer was put at the interface by hand. The potentials have no explicit long-range electrostatics. PET-MAD's energies favour large dipoles more than r²SCAN's do, so it probably exaggerates differences between layers. The slab's free faces can set its gap. The melt's height is fixed by an assumed volume for each oxide, which the added thickness mostly repeats.", "note": "This is one small glass. Its step scatters from glass to glass by 0.6 to 1.2 V, depending on the layer, so only the mean of many is a prediction. A state's shares are of its weight inside VASP's PAW spheres, and another division would give other shares.", "zero_of_the_shifts": "The blank only adds HfO₂ to HfO₂, which should shift nothing, yet its vacuum step lies 0.26 ± 0.05 V from that of the stack with no layer, for an unknown cause. So the zero of these shifts is unsure by about that much, and those from the blank were mostly more negative than the measured ones. This layer's mean shift is negative from the blank and positive from the stack with no layer, so the calculation doesn't show which way it moves a threshold.", "threshold_shift_of_all_cells_V": {"mean": -0.213, "standard_error": 0.074, "cells": 127, "mean_from_the_stack_with_no_layer": 0.05}, "r2SCAN": {"vacuum_step_hafnia_less_silica_eV": -0.013, "slab_gap_eV": 2.726, "highest_filled_state_shares": {"Si": 0.0, "O": 0.94, "Hf": 0.06, "Gd": 0.0, "Nb": 0.0}, "lowest_empty_state_shares": {"Si": 0.0, "O": 0.18, "Hf": 0.09, "Gd": 0.04, "Nb": 0.69}, "threshold_shift_V": -1.828, "largest_force_left_eV_per_angstrom": 0.171, "dopants": {"Gd": {"effective_coordination_number": 5.75, "oxygen_bond_angstrom": 2.316, "share_of_its_oxygens_on_Si": 0.5, "share_of_its_oxygens_on_Hf": 0.45}, "Nb": {"effective_coordination_number": 4.7, "oxygen_bond_angstrom": 1.953, "share_of_its_oxygens_on_Si": 0.15, "share_of_its_oxygens_on_Hf": 0.7}}, "Si_O_Si_bridges": 43, "oxygens_on_one_Si": 10, "O_O_bonds": 0}, "structure_from_the_learned_potentials": {"cell_angstrom": [10.5, 10.5, 29.0], "elements": "Si O O O O Si Si O O O Si O Si O O Si Si O Si Si O O O O O O O Si O O Si O O O O O O O Si O Si Si O O Si O Si O O O O Si O O O O Si O O O Si O O Si O O Si O O Si Si Si O O O O Hf O O Hf Hf O O O O O Hf O O O O O Hf O O O Hf O O O O O O Hf O O Hf Hf Hf O O O O O Hf O O Hf Hf Hf O O Hf O O Hf O O O O Hf Hf O O Hf O Hf O Hf Hf O Hf Hf O O O O O Gd O O Gd O O O O O O Nb Gd O O Nb O O Gd Nb Nb", "tags": "111110100100100011010101010011010011110010011010100100100001111001011011112111211211121112121122212211112122121221111112222221212122112222122222111111111111111111111111", "positions_angstrom": [[6.119, 4.239, 14.168], [6.884, 8.145, 12.179], [1.974, 8.342, 11.213], [8.716, 9.642, 12.961], [6.268, 5.595, 15.063], [1.683, 9.349, 5.75], [9.169, 6.935, 9.404], [3.358, 4.165, 8.345], [4.925, 0.256, 5.507], [8.695, 8.204, 10.362], [9.61, 0.079, 5.934], [5.833, 0.377, 7.974], [3.145, 1.888, 11.184], [0.012, 7.313, 8.626], [5.95, 8.423, 5.178], [5.747, 9.278, 8.244], [8.333, 2.611, 9.838], [1.719, 2.702, 11.308], [7.364, 8.308, 6.022], [6.822, 4.861, 11.382], [2.105, 6.207, 7.593], [0.246, 4.591, 12.261], [8.967, 1.576, 5.756], [9.935, 1.777, 13.761], [4.511, 8.769, 7.298], [5.65, 8.735, 9.779], [7.072, 8.589, 7.605], [4.584, 9.181, 5.704], [9.867, 3.166, 10.116], [3.091, 0.267, 11.317], [1.116, 0.447, 8.055], [6.29, 6.204, 10.613], [8.209, 4.13, 6.446], [3.106, 8.949, 5.026], [9.488, 7.202, 12.706], [2.62, 5.927, 12.368], [8.022, 1.433, 10.862], [5.96, 0.967, 13.956], [8.014, 2.541, 6.678], [8.266, 6.064, 8.346], [8.505, 8.366, 12.006], [0.682, 6.831, 7.221], [0.907, 7.991, 6.143], [0.801, 10.49, 12.326], [5.817, 7.707, 11.027], [1.533, 2.036, 8.04], [0.733, 0.832, 13.755], [8.243, 2.182, 8.25], [1.449, 4.864, 9.824], [2.145, 10.183, 7.062], [6.48, 2.259, 6.27], [1.712, 9.948, 11.092], [10.131, 0.107, 7.491], [10.202, 5.732, 6.565], [4.01, 2.37, 12.448], [7.892, 6.78, 5.853], [8.597, 5.654, 6.797], [3.987, 2.076, 7.08], [8.492, 9.428, 5.614], [9.589, 5.834, 10.48], [0.664, 3.84, 10.795], [3.44, 6.54, 9.878], [7.232, 3.808, 10.231], [5.31, 1.259, 6.711], [0.48, 10.253, 5.056], [3.687, 2.079, 9.686], [3.064, 2.584, 8.278], [1.178, 10.363, 9.596], [4.454, 7.719, 11.944], [2.675, 5.5, 8.913], [3.019, 7.092, 11.378], [9.549, 5.69, 12.071], [0.09, 0.202, 20.108], [9.878, 3.862, 15.779], [1.868, 9.203, 22.16], [6.84, 7.142, 18.84], [8.831, 10.097, 19.188], [4.427, 7.848, 19.783], [8.867, 9.203, 22.158], [6.211, 0.4, 16.393], [0.919, 3.049, 17.236], [3.619, 8.877, 23.972], [6.532, 9.16, 15.485], [7.227, 0.481, 18.081], [9.165, 8.219, 19.502], [1.864, 1.23, 21.958], [1.856, 0.934, 19.638], [8.542, 5.496, 17.825], [3.653, 5.044, 20.298], [5.368, 3.951, 22.158], [1.587, 3.082, 19.204], [8.868, 3.955, 22.162], [5.393, 6.023, 19.82], [4.392, 1.355, 16.065], [3.617, 1.184, 23.912], [0.117, 6.436, 23.923], [3.619, 10.316, 22.442], [7.46, 3.291, 14.273], [7.118, 6.435, 23.918], [1.869, 3.955, 22.157], [2.764, 6.546, 18.21], [7.152, 10.33, 20.379], [2.163, 9.404, 18.591], [5.497, 0.746, 19.642], [0.12, 3.625, 23.972], [4.833, 2.341, 18.712], [5.367, 7.731, 23.548], [0.117, 10.318, 22.443], [4.669, 3.331, 16.998], [7.116, 3.625, 23.974], [5.425, 5.039, 17.87], [0.117, 8.879, 23.971], [8.865, 1.231, 21.962], [3.633, 0.236, 20.29], [1.08, 9.662, 16.842], [8.36, 7.075, 15.764], [1.524, 1.103, 17.544], [6.728, 6.402, 16.956], [8.68, 6.359, 19.76], [8.867, 7.731, 23.549], [8.869, 6.482, 21.964], [3.619, 6.435, 23.92], [5.367, 2.479, 23.548], [5.365, 1.23, 21.962], [0.117, 1.185, 23.915], [1.798, 5.136, 19.531], [7.116, 8.876, 23.973], [10.497, 5.421, 20.265], [5.365, 6.478, 21.965], [9.65, 9.761, 17.3], [8.868, 2.48, 23.548], [1.867, 7.732, 23.552], [4.906, 10.07, 17.988], [7.117, 5.166, 20.382], [0.118, 5.07, 22.449], [5.369, 9.201, 22.156], [3.619, 5.069, 22.447], [7.118, 1.184, 23.919], [9.837, 5.852, 16.313], [7.118, 5.067, 22.446], [1.866, 6.482, 21.967], [1.868, 2.48, 23.544], [7.119, 10.318, 22.445], [3.618, 3.626, 23.972], [6.707, 2.723, 16.696], [2.056, 1.747, 14.14], [0.816, 5.135, 17.666], [3.771, 9.92, 14.082], [4.725, 8.042, 14.668], [4.728, 3.543, 14.743], [1.056, 5.6, 15.058], [2.582, 4.418, 13.877], [5.754, 4.491, 12.564], [8.127, 0.789, 15.449], [5.038, 7.576, 16.901], [0.536, 10.176, 14.94], [0.479, 7.583, 16.544], [8.104, 5.079, 12.377], [4.137, 1.205, 14.122], [7.966, 1.339, 12.973], [3.526, 6.168, 15.051], [2.784, 8.43, 16.225], [8.45, 2.548, 16.061], [9.514, 2.191, 17.555], [2.724, 3.726, 16.526], [8.828, 9.142, 15.218], [3.862, 8.495, 18.201], [2.206, 6.518, 16.34]]}, "structure_after_r2SCAN": {"cell_angstrom": [10.5, 10.5, 29.0], "elements": "Si O O O O Si Si O O O Si O Si O O Si Si O Si Si O O O O O O O Si O O Si O O O O O O O Si O Si Si O O Si O Si O O O O Si O O O O Si O O O Si O O Si O O Si O O Si Si Si O O O O Hf O O Hf Hf O O O O O Hf O O O O O Hf O O O Hf O O O O O O Hf O O Hf Hf Hf O O O O O Hf O O Hf Hf Hf O O Hf O O Hf O O O O Hf Hf O O Hf O Hf O Hf Hf O Hf Hf O O O O O Gd O O Gd O O O O O O Nb Gd O O Nb O O Gd Nb Nb", "tags": "111110100100100011010101010011010011110010011010100100100001111001011011112111211211121112121122212211112122121221111112222221212122112222122222111111111111111111111111", "positions_angstrom": [[6.002, 4.032, 14.033], [6.851, 7.999, 12.117], [1.913, 8.306, 11.203], [8.672, 9.543, 12.842], [6.133, 5.421, 14.854], [1.683, 9.349, 5.75], [9.178, 6.903, 9.394], [3.358, 4.165, 8.345], [4.925, 0.256, 5.507], [8.668, 8.159, 10.312], [9.61, 0.079, 5.934], [5.833, 0.377, 7.974], [3.067, 1.846, 11.15], [0.012, 7.313, 8.626], [5.95, 8.423, 5.178], [5.747, 9.278, 8.244], [8.297, 2.575, 9.816], [1.656, 2.679, 11.235], [7.364, 8.308, 6.022], [6.726, 4.785, 11.304], [2.105, 6.207, 7.593], [0.17, 4.504, 12.224], [8.967, 1.576, 5.756], [9.72, 1.552, 13.865], [4.511, 8.769, 7.298], [5.63, 8.715, 9.769], [7.072, 8.589, 7.605], [4.584, 9.181, 5.704], [9.818, 3.142, 10.082], [3.013, 0.229, 11.348], [1.116, 0.447, 8.055], [6.176, 6.121, 10.531], [8.209, 4.13, 6.446], [3.106, 8.949, 5.026], [9.422, 7.116, 12.697], [2.542, 5.849, 12.282], [7.972, 1.336, 10.74], [5.766, 0.623, 13.676], [8.014, 2.541, 6.678], [8.266, 6.064, 8.346], [8.456, 8.262, 11.938], [0.682, 6.831, 7.221], [0.907, 7.991, 6.143], [0.646, 10.46, 12.224], [5.751, 7.629, 10.98], [1.533, 2.036, 8.04], [0.554, 0.645, 13.731], [8.243, 2.182, 8.25], [1.421, 4.845, 9.78], [2.145, 10.183, 7.062], [6.48, 2.259, 6.27], [1.637, 9.902, 11.077], [10.131, 0.107, 7.491], [10.202, 5.732, 6.565], [3.856, 2.344, 12.443], [7.892, 6.78, 5.853], [8.597, 5.654, 6.797], [3.987, 2.076, 7.08], [8.492, 9.428, 5.614], [9.595, 5.804, 10.468], [0.609, 3.829, 10.74], [3.415, 6.557, 9.856], [7.185, 3.754, 10.156], [5.31, 1.259, 6.711], [0.48, 10.253, 5.056], [3.67, 2.029, 9.674], [3.064, 2.584, 8.278], [1.18, 10.336, 9.568], [4.401, 7.662, 11.913], [2.675, 5.5, 8.913], [2.954, 7.054, 11.364], [9.479, 5.607, 12.053], [-0.056, -0.264, 19.873], [9.826, 3.542, 15.607], [1.71, 8.671, 21.867], [6.725, 6.742, 18.681], [8.695, 9.603, 19.017], [4.328, 7.44, 19.63], [8.709, 8.671, 21.866], [6.114, 0.088, 16.297], [0.851, 2.678, 17.024], [3.46, 8.345, 23.68], [6.405, 8.826, 15.398], [7.152, 0.139, 17.934], [9.098, 7.713, 19.214], [1.706, 0.698, 21.666], [1.701, 0.504, 19.412], [8.382, 5.074, 17.589], [3.53, 4.565, 20.034], [5.209, 3.419, 21.866], [1.459, 2.673, 18.977], [8.71, 3.423, 21.869], [5.248, 5.59, 19.575], [4.286, 1.042, 15.916], [3.459, 0.652, 23.62], [-0.042, 5.904, 23.631], [3.461, 9.784, 22.149], [7.337, 3.08, 14.096], [6.96, 5.903, 23.625], [1.71, 3.423, 21.864], [2.615, 6.197, 18.107], [6.96, 9.751, 20.116], [1.947, 9.038, 18.43], [5.376, 0.348, 19.469], [-0.038, 3.093, 23.679], [4.787, 1.955, 18.512], [5.209, 7.198, 23.256], [-0.042, 9.786, 22.15], [4.598, 2.993, 16.842], [6.958, 3.093, 23.681], [5.345, 4.688, 17.624], [-0.042, 8.346, 23.679], [8.707, 0.699, 21.669], [3.494, -0.213, 20.011], [0.959, 9.286, 16.668], [8.257, 6.712, 15.611], [1.433, 0.733, 17.303], [6.628, 6.106, 16.783], [8.532, 5.874, 19.532], [8.709, 7.199, 23.257], [8.71, 5.95, 21.672], [3.461, 5.903, 23.628], [5.209, 1.947, 23.255], [5.207, 0.698, 21.67], [-0.041, 0.653, 23.622], [1.653, 4.731, 19.348], [6.958, 8.344, 23.68], [10.317, 4.885, 20.023], [5.207, 5.946, 21.672], [9.528, 9.394, 17.127], [8.709, 1.948, 23.255], [1.708, 7.2, 23.26], [4.802, 9.723, 17.784], [6.949, 4.684, 20.106], [-0.04, 4.538, 22.157], [5.21, 8.669, 21.864], [3.46, 4.536, 22.155], [6.96, 0.652, 23.627], [9.733, 5.494, 16.151], [6.96, 4.535, 22.154], [1.708, 5.95, 21.675], [1.71, 1.948, 23.252], [6.961, 9.786, 22.153], [3.459, 3.094, 23.68], [6.606, 2.352, 16.493], [1.871, 1.575, 14.077], [0.691, 4.784, 17.494], [3.505, 9.637, 13.976], [4.593, 7.756, 14.564], [4.663, 3.296, 14.646], [0.946, 5.26, 14.883], [2.53, 4.136, 13.692], [5.648, 4.326, 12.426], [7.93, 0.413, 15.264], [4.901, 7.216, 16.79], [0.434, 9.896, 14.794], [0.358, 7.24, 16.334], [8.006, 5.037, 12.294], [3.958, 0.916, 14.002], [7.774, 1.12, 12.842], [3.434, 5.84, 14.9], [2.672, 8.099, 16.089], [8.4, 2.191, 15.847], [9.456, 1.804, 17.337], [2.65, 3.468, 16.403], [8.723, 8.792, 15.068], [3.715, 8.159, 18.082], [2.097, 6.133, 16.206]]}, "run_times": ["melt and quench of 2 cells with the learned potential PET-MAD, 64 runs (168 atoms): 2,176 to 6,065 s each on 4 vCPUs (AMD EPYC, Intel Xeon).", "r²SCAN relaxation in VASP, 128 runs (168 atoms): 936 to 8,833 s each on 16 vCPUs (AMD EPYC, Intel Xeon).", "HSE06 single point in VASP, 4 runs (168 atoms): 1,689 to 2,091 s each on 16 vCPUs (AMD EPYC)."]}